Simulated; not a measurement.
{"formula": "Ti2WRu", "space_group": "P4/mmm", "property": "optical response and colour of a metal", "method": {"name": "r²SCAN", "program": "dft", "known_error": "In our tests on 21 metals, its reflectance near 633 nm missed the measured one by 4 percentage points in the median, but by 19 to 28 in copper, TiN and AuAl₂, and in an earlier test by 38 in VN."}, "notes": ["The spectrum is that of independent particles, without local fields or spin–orbit coupling. The free electrons' damping isn't calculated, but taken as 0.1 eV. The transitions between bands are smeared by 0.1 eV, and their lifetimes, which would smooth peaks and dips, are left out.", "A reflectance is a flat surface's at normal incidence, and the colour is that of its mirror reflection in daylight. They and ε are means over polarisations. The film is free-standing and has that mean ε, and the sunlight is AM1.5G. The sphere is far smaller than the wavelength, and a value for a range is a mean over photon energy.", "The lowest plasmon is taken as the first energy at which ε₁ rises through zero with an ε₂ under 2, or under 5 if that zero is sharp. The strongest peak of energy loss can lie far higher. Over 8 eV ε₁ often grazes zero, so the plasmon can be many eV wide, and another zero could have counted. Its energy hasn't been tested against measurement."], "values": {"unscreened_plasma_energy_of_free_electrons_eV": 6.67, "least_unscreened_plasma_energy_over_polarisations_eV": 6.02, "polarisation_of_plasmon_and_onset": "across c", "lowest_plasmon_eV": 12.0, "interband_onset_eV": null, "reflectance_percent": {"450 nm": 54, "550 nm": 55, "633 nm": 56, "650 nm": 56}, "permittivity_at_633_nm": {"ε1": 2.5, "ε2": 24}, "interband_ε2": {"0.5 eV": 45, "0.75 eV": 43, "1 eV": 20, "1.25 eV": 18, "1.5 eV": 21, "2 eV": 23, "3 eV": 20, "5 eV": 15}, "colour_CIELAB": {"L*": 79, "a*": 0, "b*": 1, "C*": 1}, "sunlight_absorbed_by_an_opaque_piece_percent": 38, "daylight_through_a_10_nm_film_percent": 18, "width_of_hyperbolic_range_eV": 0.0, "absorption_of_a_small_sphere_in_water_um2_per_um3": {"400 to 700 nm": 11, "700 to 1350 nm": 5.2}, "mean_interband_ε2_from_800_to_2500_nm": 28}, "structure": {"cell": {"a": 3.088, "c": 6.343}, "sites": [["Ti", "2g", 0, 0, 0.2589], ["W", "1c", 0.5, 0.5, 0], ["Ru", "1d", 0.5, 0.5, 0.5]], "relaxed_in": "r²SCAN", "starting_structure": "a calculated one from the Alexandria database"}, "ground_state": {"method": "r²SCAN", "program": "dft", "energy_above_hull_meV_per_atom": 81, "magnetic_order": "none"}, "notes_on_the_results": {"notes": ["The free electrons' plasma energy is 6.67 eV (7.0 across c and 6.0 along c). The plasmon is given for light polarised across c, where the crystal conducts best. That polarisation's ε₁ first rises through zero at 2.04 eV, but with an ε₂ of 21 that is too damped to count as a plasmon. The lowest zero that is sharp, or has little loss, is the plasmon at 12.00 eV.", "Up to 8 eV, the mean ε₂ of the transitions between bands has local peaks of 25 at 1.8 eV and 24 at 3.8 eV. For light polarised across c, the ε₂ of the transitions between bands is already over 1 at 0.3 eV, the lowest energy that is looked at, so no onset is given. A clear window, in which it stays under 1 just above the plasmon, is looked for only where the plasmon lies under 5 eV.", "At 633 nm, by axis, ε is −1.3 + 22i across c and 10 + 27i along c. Depending on the polarisation, it reflects 57% across c and 54% along c, a contrast of 2 points by the unrounded values.", "The absorption of a small sphere of it in water has no strong, clear peak between 0.5 and 5 eV, but rises to 32 μm² per μm³ by 5 eV. The sphere's plasmon needs ε₁ near −3.5 and a small ε₂.", "From 1.27 eV to 2.03 eV, ε₁ is negative for one polarisation and positive for another. But to count as hyperbolic it has to be larger in size than ε₂ in both, and no such range is 0.05 eV wide. Within that stretch it comes nearest at 1.35 eV, where ε is −8.2 + 23i across c and 5.2 + 15i along c."]}, "run_times": {"this_property": ["r²SCAN single point with independent-particle optics (4 atoms, 968 k-points, 484-point k-mesh for the optics, 68 bands, k·p interpolation between the k-points): 29 s on 4 vCPUs (AMD EPYC)."]}}